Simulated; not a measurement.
{"material": "amorphous Al₀.₈La₀.₂O₁.₂₉N₀.₁₄ on GaN", "family": "amorphous insulators on GaN and silicon carbide", "design": {"channel": "GaN", "host": "Al", "guest": "La", "share": 0.2, "nitrogen": 0.1}, "what": "one periodic stack of amorphous Al₀.₈La₀.₂O₁.₂₉N₀.₁₄ and GaN(0001), with two interfaces", "formula": "Al40Ga120La10H18N128O72", "method": "Quenched from the melt with the learned potential PET-MAD, and partly relaxed in r²SCAN with the channel's inner planes held. The barriers use this stack's line-up, HSE06 edges for the channel, and dielectric-dependent PBE0 edges for the vibrating glass. The channel is two mirrored halves, whose backs are capped with hydrogen and face each other across a gap.", "check_against_measurements": {"summary": "Barriers for holes were compared with 18 photoemission values from three groups, mostly of simple oxides on GaN. A change of insulator within one group's values was 0.63 eV off, against 1.03 eV for predicting no change, but among the metal oxides alone it was hardly better than predicting no change. Barriers for electrons failed the same check (1.6 eV off, no better than no change), and oxynitrides, the interface's own dipole and the other properties are unchecked.", "properties": {"barrier for holes": {"bar": "missed, with an error in a change of 0.63 eV, where 0.5 was allowed and predicting no change gives 1.03", "least_change_taken_as_resolved": "0.65 eV"}}, "failed": {"barrier for electrons": "an error in a change of 1.63 eV, against a bar of 0.50 and 1.60 for predicting no change"}}, "known_limit": "Against 12 measured cases on GaN and SiC, ten of this method's conduction edges were within about 0.8 eV, as often high as low. MgO's was about 3 eV too low, and that of an oxide of Al and Ti 1.5 eV too high. So a change in the barrier for electrons between insulators was no better than predicting none.", "caveats": ["By our own rule, a cell is partly crystallised if its cations' strongest Bragg peak is over half a perfect crystal's. Glassy ones have 0.15 to 0.4 of it, and some lie between.", "The hybrid's gaps of these glasses can miss those of real films by about 2 eV either way. Silica's is 9.9 eV against a measured 8.9 (Afanas'ev and Stesmans, 2000), and MgO's barriers on GaN are 2.3 eV for holes and 0.1 for electrons, against a measured 1.2 and 2.8 (Supardan and colleagues, 2019)."], "against_photoemission": "This very pair wasn't compared. In the check's Al₂O₃ on GaN, the insulator's conduction edge over the channel's valence edge is 0.13 eV above the median of 3 series of measurements (whose values span 0.8 eV), and the barrier for holes is within 0.1 eV of the median of 2 series of measurements (whose values span 0.8 eV). Nitrogen moves the valence edge, and this design may miss by another amount.", "quench_ps": 13.8, "partly_crystallised": false, "strongest_bragg_peak_of_the_cations": 0.176, "barriers_ev": {"electrons": 1.987, "holes": 0.898}, "r2scan_gap_at_one_k_point_ev": 1.382, "largest_force_left_ev_angstrom": 0.093, "structure_from_learned_potential": {"lattice_angstrom": [[9.567, 5.524, 0.0], [-9.567, 5.524, 0.0], [0.0, 0.0, 45.898]], "sites_fractional": [["Ga", 0.0035, 0.5006, 0.6141], ["Ga", 0.1583, 0.8328, 0.6126], ["Ga", 0.9994, 0.0086, 0.614], ["Ga", 0.1662, 0.3332, 0.6096], ["Ga", 0.3315, 0.6719, 0.607], ["Ga", 0.3274, 0.1667, 0.6104], ["Ga", 0.4977, 0.5035, 0.6089], ["Ga", 0.6606, 0.8337, 0.6082], ["Ga", 0.4918, 0.0037, 0.6092], ["Ga", 0.6654, 0.3301, 0.61], ["Ga", 0.8274, 0.6626, 0.6121], ["Ga", 0.8212, 0.1549, 0.6124], ["N", 0.161, 0.6675, 0.5968], ["N", 0.3234, 0.9982, 0.5969], ["N", 0.1654, 0.1679, 0.5961], ["N", 0.3317, 0.5037, 0.5952], ["N", 0.4972, 0.8394, 0.5956], ["N", 0.498, 0.3342, 0.5977], ["N", 0.6666, 0.6684, 0.5964], ["N", 0.8308, 0.9977, 0.5968], ["N", 0.6636, 0.165, 0.5962], ["N", 0.8353, 0.4996, 0.599], ["N", 0.9924, 0.8348, 0.5995], ["N", 0.9916, 0.3275, 0.5997], ["Ga", 0.1648, 0.6667, 0.5545], ["Ga", 0.3314, 0.9992, 0.5545], ["Ga", 0.1662, 0.1663, 0.5543], ["Ga", 0.3331, 0.5001, 0.5535], ["Ga", 0.4999, 0.8344, 0.5535], ["Ga", 0.4994, 0.3331, 0.5546], ["Ga", 0.6674, 0.667, 0.5541], ["Ga", 0.8344, 0.0005, 0.5546], ["Ga", 0.6671, 0.1663, 0.5542], ["Ga", 0.8346, 0.5005, 0.5554], ["Ga", 0.999, 0.8342, 0.5559], ["Ga", 0.9983, 0.3327, 0.5557], ["N", 0.0, 0.5, 0.5408], ["N", 0.1667, 0.8333, 0.5408], ["N", 0.0, 0.0, 0.5408], ["N", 0.1667, 0.3333, 0.5408], ["N", 0.3333, 0.6667, 0.5408], ["N", 0.3333, 0.1667, 0.5408], ["N", 0.5, 0.5, 0.5408], ["N", 0.6667, 0.8333, 0.5408], ["N", 0.5, 0.0, 0.5408], ["N", 0.6667, 0.3333, 0.5408], ["N", 0.8333, 0.6667, 0.5408], ["N", 0.8333, 0.1667, 0.5408], ["Ga", 0.0, 0.5, 0.4981], ["Ga", 0.1667, 0.8333, 0.4981], ["Ga", 0.0, 0.0, 0.4981], ["Ga", 0.1667, 0.3333, 0.4981], ["Ga", 0.3333, 0.6667, 0.4981], ["Ga", 0.3333, 0.1667, 0.4981], ["Ga", 0.5, 0.5, 0.4981], ["Ga", 0.6667, 0.8333, 0.4981], ["Ga", 0.5, 0.0, 0.4981], ["Ga", 0.6667, 0.3333, 0.4981], ["Ga", 0.8333, 0.6667, 0.4981], ["Ga", 0.8333, 0.1667, 0.4981], ["N", 0.1667, 0.6667, 0.4842], ["N", 0.3333, 1.0, 0.4842], ["N", 0.1667, 0.1667, 0.4842], ["N", 0.3333, 0.5, 0.4842], ["N", 0.5, 0.8333, 0.4842], ["N", 0.5, 0.3333, 0.4842], ["N", 0.6667, 0.6667, 0.4842], ["N", 0.8333, 1.0, 0.4842], ["N", 0.6667, 0.1667, 0.4842], ["N", 0.8333, 0.5, 0.4842], ["N", 0.0, 0.8333, 0.4842], ["N", 1.0, 0.3333, 0.4842], ["Ga", 0.1667, 0.6667, 0.4415], ["Ga", 0.3333, 1.0, 0.4415], ["Ga", 0.1667, 0.1667, 0.4415], ["Ga", 0.3333, 0.5, 0.4415], ["Ga", 0.5, 0.8333, 0.4415], ["Ga", 0.5, 0.3333, 0.4415], ["Ga", 0.6667, 0.6667, 0.4415], ["Ga", 0.8333, 1.0, 0.4415], ["Ga", 0.6667, 0.1667, 0.4415], ["Ga", 0.8333, 0.5, 0.4415], ["Ga", 0.0, 0.8333, 0.4415], ["Ga", 1.0, 0.3333, 0.4415], ["N", 0.0, 0.5, 0.4276], ["N", 0.1667, 0.8333, 0.4276], ["N", 0.0, 0.0, 0.4276], ["N", 0.1667, 0.3333, 0.4276], ["N", 0.3333, 0.6667, 0.4276], ["N", 0.3333, 0.1667, 0.4276], ["N", 0.5, 0.5, 0.4276], ["N", 0.6667, 0.8333, 0.4276], ["N", 0.5, 0.0, 0.4276], ["N", 0.6667, 0.3333, 0.4276], ["N", 0.8333, 0.6667, 0.4276], ["N", 0.8333, 0.1667, 0.4276], ["Ga", 0.0, 0.5, 0.385], ["Ga", 0.1667, 0.8333, 0.385], ["Ga", 0.0, 0.0, 0.385], ["Ga", 0.1667, 0.3333, 0.385], ["Ga", 0.3333, 0.6667, 0.385], ["Ga", 0.3333, 0.1667, 0.385], ["Ga", 0.5, 0.5, 0.385], ["Ga", 0.6667, 0.8333, 0.385], ["Ga", 0.5, 0.0, 0.385], ["Ga", 0.6667, 0.3333, 0.385], ["Ga", 0.8333, 0.6667, 0.385], ["Ga", 0.8333, 0.1667, 0.385], ["N", 0.1667, 0.6667, 0.371], ["N", 0.3333, 1.0, 0.371], ["N", 0.1667, 0.1667, 0.371], ["N", 0.3333, 0.5, 0.371], ["N", 0.5, 0.8333, 0.371], ["N", 0.5, 0.3333, 0.371], ["N", 0.6667, 0.6667, 0.371], ["N", 0.8333, 1.0, 0.371], ["N", 0.6667, 0.1667, 0.371], ["N", 0.8333, 0.5, 0.371], ["N", 0.0, 0.8333, 0.371], ["N", 1.0, 0.3333, 0.371], ["H", 0.3333, 1.0, 0.3488], ["H", 0.1667, 0.1667, 0.3488], ["H", 0.3333, 0.5, 0.3488], ["H", 0.5, 0.8333, 0.3488], ["H", 0.6667, 0.6667, 0.3488], ["H", 0.6667, 0.1667, 0.3488], ["H", 0.8333, 0.5, 0.3488], ["H", 0.0, 0.8333, 0.3488], ["H", 1.0, 0.3333, 0.3488], ["Ga", 0.0002, 0.4987, 0.9984], ["Ga", 0.1674, 0.8335, 0.0021], ["Ga", 0.0036, 0.9973, 0.0025], ["Ga", 0.1709, 0.3352, 0.0027], ["Ga", 0.3338, 0.6676, 0.0016], ["Ga", 0.3403, 0.1703, 0.9971], ["Ga", 0.5031, 0.5012, 0.0], ["Ga", 0.666, 0.8302, 0.0006], ["Ga", 0.5011, 0.9983, 0.9997], ["Ga", 0.6719, 0.3348, 0.0014], ["Ga", 0.8346, 0.6657, 0.998], ["Ga", 0.8369, 0.1657, 0.0027], ["N", 0.1651, 0.6642, 0.014], ["N", 0.3356, 0.0025, 0.0137], ["N", 0.1723, 0.1669, 0.013], ["N", 0.3366, 0.5019, 0.0152], ["N", 0.5013, 0.8337, 0.0141], ["N", 0.5032, 0.3348, 0.0138], ["N", 0.6702, 0.6661, 0.0136], ["N", 0.8349, 0.9973, 0.015], ["N", 0.6686, 0.1642, 0.0143], ["N", 0.8372, 0.5025, 0.0135], ["N", 0.9987, 0.8293, 0.0151], ["N", 0.0026, 0.3347, 0.0148], ["Ga", 0.1659, 0.6656, 0.0566], ["Ga", 0.334, 0.0012, 0.0563], ["Ga", 0.1684, 0.1667, 0.0565], ["Ga", 0.3345, 0.5007, 0.0572], ["Ga", 0.5005, 0.8339, 0.0568], ["Ga", 0.5, 0.3334, 0.0563], ["Ga", 0.6676, 0.6664, 0.0563], ["Ga", 0.8332, 0.9993, 0.0572], ["Ga", 0.6665, 0.1662, 0.0568], ["Ga", 0.8344, 0.5011, 0.0562], ["Ga", 0.9991, 0.8318, 0.0571], ["Ga", 0.0004, 0.3343, 0.057], ["N", 0.0, 0.5, 0.0705], ["N", 0.1667, 0.8333, 0.0705], ["N", 0.0, 0.0, 0.0705], ["N", 0.1667, 0.3333, 0.0705], ["N", 0.3333, 0.6667, 0.0705], ["N", 0.3333, 0.1667, 0.0705], ["N", 0.5, 0.5, 0.0705], ["N", 0.6667, 0.8333, 0.0705], ["N", 0.5, 0.0, 0.0705], ["N", 0.6667, 0.3333, 0.0705], ["N", 0.8333, 0.6667, 0.0705], ["N", 0.8333, 0.1667, 0.0705], ["Ga", 0.0, 0.5, 0.1132], ["Ga", 0.1667, 0.8333, 0.1132], ["Ga", 0.0, 0.0, 0.1132], ["Ga", 0.1667, 0.3333, 0.1132], ["Ga", 0.3333, 0.6667, 0.1132], ["Ga", 0.3333, 0.1667, 0.1132], ["Ga", 0.5, 0.5, 0.1132], ["Ga", 0.6667, 0.8333, 0.1132], ["Ga", 0.5, 0.0, 0.1132], ["Ga", 0.6667, 0.3333, 0.1132], ["Ga", 0.8333, 0.6667, 0.1132], ["Ga", 0.8333, 0.1667, 0.1132], ["N", 0.1667, 0.6667, 0.1271], ["N", 0.3333, 1.0, 0.1271], ["N", 0.1667, 0.1667, 0.1271], ["N", 0.3333, 0.5, 0.1271], ["N", 0.5, 0.8333, 0.1271], ["N", 0.5, 0.3333, 0.1271], ["N", 0.6667, 0.6667, 0.1271], ["N", 0.8333, 1.0, 0.1271], ["N", 0.6667, 0.1667, 0.1271], ["N", 0.8333, 0.5, 0.1271], ["N", 0.0, 0.8333, 0.1271], ["N", 1.0, 0.3333, 0.1271], ["Ga", 0.1667, 0.6667, 0.1698], ["Ga", 0.3333, 1.0, 0.1698], ["Ga", 0.1667, 0.1667, 0.1698], ["Ga", 0.3333, 0.5, 0.1698], ["Ga", 0.5, 0.8333, 0.1698], ["Ga", 0.5, 0.3333, 0.1698], ["Ga", 0.6667, 0.6667, 0.1698], ["Ga", 0.8333, 1.0, 0.1698], ["Ga", 0.6667, 0.1667, 0.1698], ["Ga", 0.8333, 0.5, 0.1698], ["Ga", 0.0, 0.8333, 0.1698], ["Ga", 1.0, 0.3333, 0.1698], ["N", 0.0, 0.5, 0.1837], ["N", 0.1667, 0.8333, 0.1837], ["N", 0.0, 0.0, 0.1837], ["N", 0.1667, 0.3333, 0.1837], ["N", 0.3333, 0.6667, 0.1837], ["N", 0.3333, 0.1667, 0.1837], ["N", 0.5, 0.5, 0.1837], ["N", 0.6667, 0.8333, 0.1837], ["N", 0.5, 0.0, 0.1837], ["N", 0.6667, 0.3333, 0.1837], ["N", 0.8333, 0.6667, 0.1837], ["N", 0.8333, 0.1667, 0.1837], ["Ga", 0.0, 0.5, 0.2263], ["Ga", 0.1667, 0.8333, 0.2263], ["Ga", 0.0, 0.0, 0.2263], ["Ga", 0.1667, 0.3333, 0.2263], ["Ga", 0.3333, 0.6667, 0.2263], ["Ga", 0.3333, 0.1667, 0.2263], ["Ga", 0.5, 0.5, 0.2263], ["Ga", 0.6667, 0.8333, 0.2263], ["Ga", 0.5, 0.0, 0.2263], ["Ga", 0.6667, 0.3333, 0.2263], ["Ga", 0.8333, 0.6667, 0.2263], ["Ga", 0.8333, 0.1667, 0.2263], ["N", 0.1667, 0.6667, 0.2403], ["N", 0.3333, 1.0, 0.2403], ["N", 0.1667, 0.1667, 0.2403], ["N", 0.3333, 0.5, 0.2403], ["N", 0.5, 0.8333, 0.2403], ["N", 0.5, 0.3333, 0.2403], ["N", 0.6667, 0.6667, 0.2403], ["N", 0.8333, 1.0, 0.2403], ["N", 0.6667, 0.1667, 0.2403], ["N", 0.8333, 0.5, 0.2403], ["N", 0.0, 0.8333, 0.2403], ["N", 1.0, 0.3333, 0.2403], ["H", 0.3333, 1.0, 0.2625], ["H", 0.1667, 0.1667, 0.2625], ["H", 0.3333, 0.5, 0.2625], ["H", 0.5, 0.8333, 0.2625], ["H", 0.6667, 0.6667, 0.2625], ["H", 0.6667, 0.1667, 0.2625], ["H", 0.8333, 0.5, 0.2625], ["H", 0.0, 0.8333, 0.2625], ["H", 1.0, 0.3333, 0.2625], ["O", 0.5323, 0.3446, 0.6892], ["O", 0.3674, 0.0717, 0.8009], ["O", 0.8106, 0.8444, 0.6855], ["O", 0.9834, 0.4614, 0.9585], ["Al", 0.5259, 0.1727, 0.9479], ["O", 0.4525, 0.3511, 0.8071], ["O", 0.0129, 0.2941, 0.9117], ["O", 0.6335, 0.5016, 0.9126], ["N", 0.5583, 0.9271, 0.704], ["N", 0.8978, 0.4617, 0.8586], ["N", 0.0266, 0.9108, 0.7939], ["Al", 0.0009, 0.5055, 0.7576], ["Al", 0.9681, 0.1301, 0.8965], ["O", 0.4858, 0.5206, 0.961], ["Al", 0.6823, 0.4271, 0.7727], ["N", 0.0228, 0.0691, 0.6528], ["Al", 0.7732, 0.482, 0.8347], ["Al", 0.6633, 0.6928, 0.6661], ["O", 0.9529, 0.9699, 0.7401], ["Al", 0.014, 0.3261, 0.9478], ["O", 0.6052, 0.6186, 0.7008], ["Al", 0.8664, 0.0181, 0.6738], ["La", 0.6661, 0.8169, 0.7277], ["O", 0.3436, 0.4128, 0.8596], ["Al", 0.9137, 0.3059, 0.8528], ["O", 0.3497, 0.9353, 0.7504], ["O", 0.311, 0.6336, 0.8409], ["O", 0.6873, 0.0909, 0.7726], ["O", 0.3304, 0.6646, 0.9611], ["O", 0.1451, 0.9717, 0.7023], ["O", 0.8512, 0.1433, 0.8724], ["O", 0.5026, 0.5475, 0.6483], ["O", 0.9869, 0.9703, 0.9619], ["O", 0.188, 0.2187, 0.7036], ["O", 0.2398, 0.6553, 0.8934], ["O", 0.245, 0.7376, 0.7024], ["O", 0.7689, 0.6181, 0.6526], ["Al", 0.4914, 0.2244, 0.8209], ["Al", 0.9915, 0.7371, 0.7873], ["La", 0.6923, 0.1902, 0.7224], ["O", 0.9773, 0.4065, 0.7922], ["Al", 0.3457, 0.531, 0.6604], ["O", 0.6269, 0.8215, 0.6488], ["O", 0.8293, 0.4924, 0.6989], ["Al", 0.2521, 0.5972, 0.7252], ["N", 0.2531, 0.413, 0.7846], ["O", 0.4539, 0.1998, 0.8573], ["O", 0.0668, 0.4607, 0.7265], ["O", 0.3316, 0.6771, 0.6481], ["Al", 0.8451, 0.9939, 0.9502], ["Al", 0.5949, 0.9544, 0.6649], ["O", 0.778, 0.1924, 0.8273], ["O", 0.6364, 0.4845, 0.8524], ["O", 0.9724, 0.1548, 0.7869], ["O", 0.6702, 0.3235, 0.8073], ["La", 0.2998, 0.8194, 0.929], ["Al", 0.4947, 0.7446, 0.8336], ["Al", 0.2833, 0.2708, 0.7905], ["Al", 0.4938, 0.4773, 0.8362], ["Al", 0.6995, 0.4525, 0.6737], ["Al", 0.1743, 0.0992, 0.674], ["Al", 0.6346, 0.9312, 0.792], ["O", 0.5449, 0.0001, 0.8712], ["O", 0.1575, 0.9098, 0.8523], ["O", 0.3173, 0.018, 0.9019], ["Al", 0.4789, 0.1007, 0.883], ["O", 0.3248, 0.1508, 0.6514], ["O", 0.8505, 0.6738, 0.9568], ["O", 0.7714, 0.089, 0.6518], ["Al", 0.3884, 0.9143, 0.712], ["O", 0.5752, 0.2218, 0.9112], ["O", 0.1394, 0.8025, 0.6524], ["N", 0.1325, 0.1376, 0.8844], ["O", 0.4195, 0.6285, 0.7424], ["O", 0.4444, 0.0897, 0.7028], ["Al", 0.1812, 0.2504, 0.8523], ["Al", 0.3424, 0.5828, 0.8776], ["Al", 0.1757, 0.9843, 0.8175], ["O", 0.6765, 0.3179, 0.9619], ["O", 0.3678, 0.5163, 0.9122], ["Al", 0.6979, 0.0496, 0.8527], ["O", 0.2593, 0.1607, 0.7577], ["Al", 0.1495, 0.9776, 0.8866], ["O", 0.2905, 0.5113, 0.6962], ["O", 0.4906, 0.0186, 0.6496], ["O", 0.1613, 0.7771, 0.8033], ["O", 0.8046, 0.3756, 0.7581], ["Al", 0.3881, 0.106, 0.7621], ["O", 0.1803, 0.364, 0.9619], ["O", 0.4918, 0.0071, 0.9593], ["O", 0.7413, 0.851, 0.7804], ["O", 0.5459, 0.6284, 0.8141], ["O", 0.526, 0.702, 0.8712], ["N", 0.8177, 0.6017, 0.8024], ["La", 0.9589, 0.7328, 0.7041], ["La", 0.1257, 0.6731, 0.8522], ["Al", 0.7894, 0.2597, 0.7915], ["O", 0.5389, 0.2656, 0.7546], ["Al", 0.9348, 0.9872, 0.7781], ["O", 0.1488, 0.8304, 0.9623], ["Al", 0.4818, 0.1793, 0.669], ["O", 0.6567, 0.9112, 0.8296], ["O", 0.6527, 0.3047, 0.65], ["Al", 0.6974, 0.6693, 0.7921], ["La", 0.802, 0.4544, 0.9208], ["O", 0.8598, 0.1195, 0.704], ["O", 0.2114, 0.3716, 0.6478], ["La", 0.0454, 0.3279, 0.6852], ["O", 0.8819, 0.161, 0.963], ["Al", 0.3334, 0.516, 0.9493], ["Al", 0.004, 0.8296, 0.946], ["La", 0.6402, 0.7029, 0.9167], ["Al", 0.1254, 0.0778, 0.7291], ["O", 0.6341, 0.5543, 0.7609], ["Al", 0.0764, 0.3255, 0.7995], ["O", 0.8475, 0.9697, 0.9133], ["O", 0.0743, 0.3213, 0.8395], ["La", 0.4029, 0.3151, 0.9071], ["O", 0.0402, 0.8294, 0.9089], ["O", 0.6858, 0.8517, 0.9608], ["O", 0.2134, 0.6361, 0.763], ["O", 0.0458, 0.5171, 0.6543], ["N", 0.4486, 0.7926, 0.7933], ["O", 0.1999, 0.1633, 0.8216], ["Al", 0.3543, 0.6027, 0.779], ["O", 0.9915, 0.6639, 0.7524], ["Al", 0.2992, 0.8071, 0.7797], ["Al", 0.1889, 0.6848, 0.6644], ["La", 0.4367, 0.421, 0.7245], ["O", 0.3799, 0.1918, 0.9571]]}, "structure_after_r2scan": {"lattice_angstrom": [[9.567, 5.524, 0.0], [-9.567, 5.524, 0.0], [0.0, 0.0, 45.898]], "sites_fractional": [["Ga", 0.004, 0.4994, 0.6139], ["Ga", 0.1593, 0.8311, 0.6125], ["Ga", 0.9998, 0.0063, 0.6141], ["Ga", 0.1662, 0.3313, 0.6098], ["Ga", 0.332, 0.6702, 0.6073], ["Ga", 0.3278, 0.1654, 0.6109], ["Ga", 0.4979, 0.5019, 0.6092], ["Ga", 0.661, 0.8321, 0.6085], ["Ga", 0.4927, 0.0027, 0.6094], ["Ga", 0.6663, 0.3291, 0.6101], ["Ga", 0.8274, 0.6611, 0.6123], ["Ga", 0.8214, 0.1531, 0.6125], ["N", 0.1621, 0.6661, 0.5966], ["N", 0.3246, 0.9977, 0.597], ["N", 0.1661, 0.1664, 0.5963], ["N", 0.332, 0.5022, 0.5953], ["N", 0.4974, 0.8379, 0.5958], ["N", 0.4984, 0.3329, 0.5979], ["N", 0.6664, 0.6669, 0.5964], ["N", 0.8311, 0.996, 0.5968], ["N", 0.6643, 0.164, 0.5962], ["N", 0.8356, 0.4987, 0.5988], ["N", 0.9929, 0.8325, 0.5994], ["N", 0.9919, 0.326, 0.5995], ["Ga", 0.165, 0.6667, 0.5546], ["Ga", 0.3315, 0.9992, 0.5547], ["Ga", 0.1664, 0.1662, 0.5545], ["Ga", 0.3331, 0.5, 0.5537], ["Ga", 0.4999, 0.8344, 0.5537], ["Ga", 0.4993, 0.3329, 0.5549], ["Ga", 0.6675, 0.667, 0.5543], ["Ga", 0.8344, 0.0003, 0.5548], ["Ga", 0.6671, 0.1662, 0.5543], ["Ga", 0.8346, 0.5005, 0.5555], ["Ga", 0.9989, 0.8339, 0.5561], ["Ga", 0.9982, 0.3324, 0.5559], ["N", 0.0, 0.5, 0.5408], ["N", 0.1667, 0.8333, 0.5408], ["N", 0.0, 0.0, 0.5408], ["N", 0.1667, 0.3333, 0.5408], ["N", 0.3333, 0.6667, 0.5408], ["N", 0.3333, 0.1667, 0.5408], ["N", 0.5, 0.5, 0.5408], ["N", 0.6667, 0.8333, 0.5408], ["N", 0.5, 0.0, 0.5408], ["N", 0.6667, 0.3333, 0.5408], ["N", 0.8333, 0.6667, 0.5408], ["N", 0.8333, 0.1667, 0.5408], ["Ga", 0.0, 0.5, 0.4981], ["Ga", 0.1667, 0.8333, 0.4981], ["Ga", 0.0, 0.0, 0.4981], ["Ga", 0.1667, 0.3333, 0.4981], ["Ga", 0.3333, 0.6667, 0.4981], ["Ga", 0.3333, 0.1667, 0.4981], ["Ga", 0.5, 0.5, 0.4981], ["Ga", 0.6667, 0.8333, 0.4981], ["Ga", 0.5, 0.0, 0.4981], ["Ga", 0.6667, 0.3333, 0.4981], ["Ga", 0.8333, 0.6667, 0.4981], ["Ga", 0.8333, 0.1667, 0.4981], ["N", 0.1667, 0.6667, 0.4842], ["N", 0.3333, 1.0, 0.4842], ["N", 0.1667, 0.1667, 0.4842], ["N", 0.3333, 0.5, 0.4842], ["N", 0.5, 0.8333, 0.4842], ["N", 0.5, 0.3333, 0.4842], ["N", 0.6667, 0.6667, 0.4842], ["N", 0.8333, 1.0, 0.4842], ["N", 0.6667, 0.1667, 0.4842], ["N", 0.8333, 0.5, 0.4842], ["N", 0.0, 0.8333, 0.4842], ["N", 1.0, 0.3333, 0.4842], ["Ga", 0.1667, 0.6667, 0.4415], ["Ga", 0.3333, 1.0, 0.4415], ["Ga", 0.1667, 0.1667, 0.4415], ["Ga", 0.3333, 0.5, 0.4415], ["Ga", 0.5, 0.8333, 0.4415], ["Ga", 0.5, 0.3333, 0.4415], ["Ga", 0.6667, 0.6667, 0.4415], ["Ga", 0.8333, 1.0, 0.4415], ["Ga", 0.6667, 0.1667, 0.4415], ["Ga", 0.8333, 0.5, 0.4415], ["Ga", 0.0, 0.8333, 0.4415], ["Ga", 1.0, 0.3333, 0.4415], ["N", 0.0, 0.5, 0.4276], ["N", 0.1667, 0.8333, 0.4276], ["N", 0.0, 0.0, 0.4276], ["N", 0.1667, 0.3333, 0.4276], ["N", 0.3333, 0.6667, 0.4276], ["N", 0.3333, 0.1667, 0.4276], ["N", 0.5, 0.5, 0.4276], ["N", 0.6667, 0.8333, 0.4276], ["N", 0.5, 0.0, 0.4276], ["N", 0.6667, 0.3333, 0.4276], ["N", 0.8333, 0.6667, 0.4276], ["N", 0.8333, 0.1667, 0.4276], ["Ga", 0.0, 0.5, 0.385], ["Ga", 0.1667, 0.8333, 0.385], ["Ga", 0.0, 0.0, 0.385], ["Ga", 0.1667, 0.3333, 0.385], ["Ga", 0.3333, 0.6667, 0.385], ["Ga", 0.3333, 0.1667, 0.385], ["Ga", 0.5, 0.5, 0.385], ["Ga", 0.6667, 0.8333, 0.385], ["Ga", 0.5, 0.0, 0.385], ["Ga", 0.6667, 0.3333, 0.385], ["Ga", 0.8333, 0.6667, 0.385], ["Ga", 0.8333, 0.1667, 0.385], ["N", 0.1667, 0.6667, 0.371], ["N", 0.3333, 1.0, 0.371], ["N", 0.1667, 0.1667, 0.371], ["N", 0.3333, 0.5, 0.371], ["N", 0.5, 0.8333, 0.371], ["N", 0.5, 0.3333, 0.371], ["N", 0.6667, 0.6667, 0.371], ["N", 0.8333, 1.0, 0.371], ["N", 0.6667, 0.1667, 0.371], ["N", 0.8333, 0.5, 0.371], ["N", 0.0, 0.8333, 0.371], ["N", 1.0, 0.3333, 0.371], ["H", 0.3333, 1.0, 0.3488], ["H", 0.1667, 0.1667, 0.3488], ["H", 0.3333, 0.5, 0.3488], ["H", 0.5, 0.8333, 0.3488], ["H", 0.6667, 0.6667, 0.3488], ["H", 0.6667, 0.1667, 0.3488], ["H", 0.8333, 0.5, 0.3488], ["H", 0.0, 0.8333, 0.3488], ["H", 1.0, 0.3333, 0.3488], ["Ga", 0.0005, 0.4997, 0.9981], ["Ga", 0.1682, 0.8348, 0.0022], ["Ga", 0.0047, 0.9988, 0.0025], ["Ga", 0.1715, 0.3365, 0.0027], ["Ga", 0.3347, 0.669, 0.0015], ["Ga", 0.3418, 0.1716, 0.997], ["Ga", 0.5037, 0.5022, 0.9999], ["Ga", 0.6667, 0.8313, 0.0005], ["Ga", 0.5024, 0.9997, 0.9997], ["Ga", 0.6731, 0.3363, 0.0012], ["Ga", 0.8354, 0.6673, 0.9978], ["Ga", 0.8375, 0.1667, 0.0025], ["N", 0.1658, 0.6652, 0.0139], ["N", 0.3368, 0.0037, 0.0137], ["N", 0.1736, 0.1685, 0.013], ["N", 0.3372, 0.5032, 0.0152], ["N", 0.5022, 0.8349, 0.0141], ["N", 0.5044, 0.3362, 0.0138], ["N", 0.671, 0.6672, 0.0136], ["N", 0.836, 0.9986, 0.015], ["N", 0.6697, 0.1656, 0.0143], ["N", 0.8383, 0.5041, 0.0134], ["N", 0.9996, 0.8308, 0.0151], ["N", 0.0031, 0.3358, 0.0147], ["Ga", 0.1659, 0.6656, 0.0564], ["Ga", 0.3342, 0.0014, 0.0562], ["Ga", 0.1686, 0.1669, 0.0563], ["Ga", 0.3345, 0.5009, 0.0571], ["Ga", 0.5005, 0.834, 0.0566], ["Ga", 0.5, 0.3336, 0.0561], ["Ga", 0.6677, 0.6665, 0.0561], ["Ga", 0.8333, 0.9994, 0.0571], ["Ga", 0.6665, 0.1662, 0.0567], ["Ga", 0.8346, 0.5014, 0.056], ["Ga", 0.999, 0.8318, 0.057], ["Ga", 0.0004, 0.3345, 0.0569], ["N", 0.0, 0.5, 0.0705], ["N", 0.1667, 0.8333, 0.0705], ["N", 0.0, 0.0, 0.0705], ["N", 0.1667, 0.3333, 0.0705], ["N", 0.3333, 0.6667, 0.0705], ["N", 0.3333, 0.1667, 0.0705], ["N", 0.5, 0.5, 0.0705], ["N", 0.6667, 0.8333, 0.0705], ["N", 0.5, 0.0, 0.0705], ["N", 0.6667, 0.3333, 0.0705], ["N", 0.8333, 0.6667, 0.0705], ["N", 0.8333, 0.1667, 0.0705], ["Ga", 0.0, 0.5, 0.1132], ["Ga", 0.1667, 0.8333, 0.1132], ["Ga", 0.0, 0.0, 0.1132], ["Ga", 0.1667, 0.3333, 0.1132], ["Ga", 0.3333, 0.6667, 0.1132], ["Ga", 0.3333, 0.1667, 0.1132], ["Ga", 0.5, 0.5, 0.1132], ["Ga", 0.6667, 0.8333, 0.1132], ["Ga", 0.5, 0.0, 0.1132], ["Ga", 0.6667, 0.3333, 0.1132], ["Ga", 0.8333, 0.6667, 0.1132], ["Ga", 0.8333, 0.1667, 0.1132], ["N", 0.1667, 0.6667, 0.1271], ["N", 0.3333, 1.0, 0.1271], ["N", 0.1667, 0.1667, 0.1271], ["N", 0.3333, 0.5, 0.1271], ["N", 0.5, 0.8333, 0.1271], ["N", 0.5, 0.3333, 0.1271], ["N", 0.6667, 0.6667, 0.1271], ["N", 0.8333, 1.0, 0.1271], ["N", 0.6667, 0.1667, 0.1271], ["N", 0.8333, 0.5, 0.1271], ["N", 0.0, 0.8333, 0.1271], ["N", 1.0, 0.3333, 0.1271], ["Ga", 0.1667, 0.6667, 0.1698], ["Ga", 0.3333, 1.0, 0.1698], ["Ga", 0.1667, 0.1667, 0.1698], ["Ga", 0.3333, 0.5, 0.1698], ["Ga", 0.5, 0.8333, 0.1698], ["Ga", 0.5, 0.3333, 0.1698], ["Ga", 0.6667, 0.6667, 0.1698], ["Ga", 0.8333, 1.0, 0.1698], ["Ga", 0.6667, 0.1667, 0.1698], ["Ga", 0.8333, 0.5, 0.1698], ["Ga", 0.0, 0.8333, 0.1698], ["Ga", 1.0, 0.3333, 0.1698], ["N", 0.0, 0.5, 0.1837], ["N", 0.1667, 0.8333, 0.1837], ["N", 0.0, 0.0, 0.1837], ["N", 0.1667, 0.3333, 0.1837], ["N", 0.3333, 0.6667, 0.1837], ["N", 0.3333, 0.1667, 0.1837], ["N", 0.5, 0.5, 0.1837], ["N", 0.6667, 0.8333, 0.1837], ["N", 0.5, 0.0, 0.1837], ["N", 0.6667, 0.3333, 0.1837], ["N", 0.8333, 0.6667, 0.1837], ["N", 0.8333, 0.1667, 0.1837], ["Ga", 0.0, 0.5, 0.2263], ["Ga", 0.1667, 0.8333, 0.2263], ["Ga", 0.0, 0.0, 0.2263], ["Ga", 0.1667, 0.3333, 0.2263], ["Ga", 0.3333, 0.6667, 0.2263], ["Ga", 0.3333, 0.1667, 0.2263], ["Ga", 0.5, 0.5, 0.2263], ["Ga", 0.6667, 0.8333, 0.2263], ["Ga", 0.5, 0.0, 0.2263], ["Ga", 0.6667, 0.3333, 0.2263], ["Ga", 0.8333, 0.6667, 0.2263], ["Ga", 0.8333, 0.1667, 0.2263], ["N", 0.1667, 0.6667, 0.2403], ["N", 0.3333, 1.0, 0.2403], ["N", 0.1667, 0.1667, 0.2403], ["N", 0.3333, 0.5, 0.2403], ["N", 0.5, 0.8333, 0.2403], ["N", 0.5, 0.3333, 0.2403], ["N", 0.6667, 0.6667, 0.2403], ["N", 0.8333, 1.0, 0.2403], ["N", 0.6667, 0.1667, 0.2403], ["N", 0.8333, 0.5, 0.2403], ["N", 0.0, 0.8333, 0.2403], ["N", 1.0, 0.3333, 0.2403], ["H", 0.3333, 1.0, 0.2625], ["H", 0.1667, 0.1667, 0.2625], ["H", 0.3333, 0.5, 0.2625], ["H", 0.5, 0.8333, 0.2625], ["H", 0.6667, 0.6667, 0.2625], ["H", 0.6667, 0.1667, 0.2625], ["H", 0.8333, 0.5, 0.2625], ["H", 0.0, 0.8333, 0.2625], ["H", 1.0, 0.3333, 0.2625], ["O", 0.5381, 0.3417, 0.6904], ["O", 0.3646, 0.0676, 0.801], ["O", 0.8077, 0.8414, 0.6861], ["O", 0.9829, 0.4622, 0.9582], ["Al", 0.5284, 0.1746, 0.9478], ["O", 0.4518, 0.3482, 0.8072], ["O", 0.0147, 0.2942, 0.9116], ["O", 0.6365, 0.5044, 0.9127], ["N", 0.557, 0.9223, 0.7041], ["N", 0.8951, 0.4584, 0.8599], ["N", 0.0222, 0.9055, 0.7947], ["Al", 0.9999, 0.5024, 0.7579], ["Al", 0.9695, 0.1296, 0.8966], ["O", 0.4846, 0.5205, 0.961], ["Al", 0.6827, 0.4262, 0.7737], ["N", 0.0222, 0.0623, 0.6531], ["Al", 0.7708, 0.4772, 0.8353], ["Al", 0.6621, 0.6904, 0.6666], ["O", 0.9514, 0.9626, 0.7401], ["Al", 0.0136, 0.3268, 0.9475], ["O", 0.6033, 0.6139, 0.701], ["Al", 0.8668, 0.0147, 0.6741], ["La", 0.6631, 0.8111, 0.7284], ["O", 0.3428, 0.4115, 0.8598], ["Al", 0.913, 0.3036, 0.8534], ["O", 0.3492, 0.932, 0.7505], ["O", 0.3101, 0.6312, 0.8414], ["O", 0.6836, 0.0869, 0.7733], ["O", 0.3315, 0.6665, 0.961], ["O", 0.1483, 0.9708, 0.7028], ["O", 0.8501, 0.1404, 0.8729], ["O", 0.5014, 0.545, 0.6486], ["O", 0.9877, 0.972, 0.962], ["O", 0.1852, 0.2144, 0.7038], ["O", 0.2412, 0.6569, 0.8941], ["O", 0.2432, 0.7336, 0.7026], ["O", 0.767, 0.6162, 0.6524], ["Al", 0.4894, 0.2206, 0.8208], ["Al", 0.9887, 0.7325, 0.7879], ["La", 0.6901, 0.1871, 0.7235], ["O", 0.9754, 0.4025, 0.7923], ["Al", 0.3439, 0.5266, 0.6607], ["O", 0.6276, 0.82, 0.6489], ["O", 0.8345, 0.496, 0.6985], ["Al", 0.2502, 0.5932, 0.7254], ["N", 0.2512, 0.4094, 0.7849], ["O", 0.4533, 0.1977, 0.8571], ["O", 0.065, 0.4565, 0.7268], ["O", 0.3302, 0.6729, 0.6483], ["Al", 0.8457, 0.9949, 0.9501], ["Al", 0.5963, 0.9537, 0.6652], ["O", 0.7785, 0.1904, 0.8276], ["O", 0.6344, 0.4808, 0.8528], ["O", 0.9699, 0.1504, 0.7861], ["O", 0.6685, 0.3191, 0.8078], ["La", 0.3011, 0.8229, 0.9291], ["Al", 0.4936, 0.7416, 0.8337], ["Al", 0.2829, 0.2685, 0.7907], ["Al", 0.4924, 0.4731, 0.8364], ["Al", 0.7021, 0.452, 0.674], ["Al", 0.1747, 0.0961, 0.6743], ["Al", 0.6325, 0.927, 0.7923], ["O", 0.5452, 0.9992, 0.8717], ["O", 0.1588, 0.9096, 0.8524], ["O", 0.3192, 0.0208, 0.902], ["Al", 0.48, 0.1012, 0.883], ["O", 0.3269, 0.151, 0.6519], ["O", 0.8523, 0.6765, 0.9569], ["O", 0.7735, 0.0876, 0.6518], ["Al", 0.3873, 0.9105, 0.712], ["O", 0.5772, 0.2227, 0.9111], ["O", 0.145, 0.8035, 0.6522], ["N", 0.1334, 0.137, 0.8845], ["O", 0.4169, 0.6235, 0.7425], ["O", 0.4461, 0.0864, 0.7031], ["Al", 0.1809, 0.2489, 0.8523], ["Al", 0.3423, 0.5834, 0.878], ["Al", 0.1737, 0.9821, 0.8176], ["O", 0.6788, 0.3191, 0.9619], ["O", 0.3678, 0.5164, 0.9122], ["Al", 0.6974, 0.0472, 0.853], ["O", 0.2584, 0.1581, 0.7579], ["Al", 0.1511, 0.9783, 0.8865], ["O", 0.2884, 0.5078, 0.6964], ["O", 0.4935, 0.0191, 0.6497], ["O", 0.1594, 0.7723, 0.8034], ["O", 0.8029, 0.3731, 0.7584], ["Al", 0.3869, 0.1026, 0.7621], ["O", 0.1797, 0.3658, 0.962], ["O", 0.4948, 0.0093, 0.9593], ["O", 0.7393, 0.8469, 0.7807], ["O", 0.5464, 0.6257, 0.8149], ["O", 0.5258, 0.7033, 0.8719], ["N", 0.814, 0.5951, 0.8026], ["La", 0.9587, 0.7333, 0.7057], ["La", 0.1256, 0.6722, 0.8522], ["Al", 0.7873, 0.2563, 0.7919], ["O", 0.5376, 0.2632, 0.7554], ["Al", 0.9325, 0.9821, 0.7781], ["O", 0.1492, 0.8321, 0.9625], ["Al", 0.4839, 0.1782, 0.6695], ["O", 0.6553, 0.9087, 0.8299], ["O", 0.6541, 0.3047, 0.65], ["Al", 0.6959, 0.666, 0.7926], ["La", 0.8033, 0.455, 0.9198], ["O", 0.86, 0.1183, 0.704], ["O", 0.2102, 0.3676, 0.648], ["La", 0.043, 0.3254, 0.6857], ["O", 0.882, 0.162, 0.9629], ["Al", 0.3332, 0.5171, 0.9493], ["Al", 0.0053, 0.8317, 0.9459], ["La", 0.6411, 0.7045, 0.9163], ["Al", 0.1236, 0.0744, 0.7295], ["O", 0.6322, 0.5515, 0.7614], ["Al", 0.0734, 0.32, 0.7992], ["O", 0.8496, 0.9689, 0.9134], ["O", 0.0716, 0.3163, 0.8394], ["La", 0.405, 0.3166, 0.9067], ["O", 0.0428, 0.8316, 0.909], ["O", 0.6863, 0.8533, 0.9608], ["O", 0.2117, 0.6326, 0.7631], ["O", 0.0459, 0.5156, 0.6539], ["N", 0.4471, 0.788, 0.7935], ["O", 0.1993, 0.1612, 0.8216], ["Al", 0.3518, 0.5982, 0.7792], ["O", 0.9889, 0.6598, 0.7529], ["Al", 0.2982, 0.8036, 0.78], ["Al", 0.1884, 0.6822, 0.6646], ["La", 0.4361, 0.4157, 0.7252], ["O", 0.3828, 0.1935, 0.9572]]}, "definitions": "The barrier for holes is the channel's valence edge less the insulator's, and that for electrons is the insulator's conduction edge less the channel's. By our own rule, the glass's valence edge passes over one filled level for every 20 anions, which in oxides usually puts it 0.2 to 0.7 eV under the highest, and with nitrogen can put it further. Its conduction edge passes over up to as many empty levels that are spread over fewer than ten atoms.", "run_times": ["r²SCAN and HSE06 on the channel's crystal (4 atoms): 11 s on 16 vCPUs (Intel Xeon).", "melt, quench and vibrations of the glass with PET-MAD, 6 runs (119 atoms): 2,115 to 2,986 s each on 4 vCPUs (AMD EPYC).", "r²SCAN relaxation of the glass in the DFT code, 6 runs (119 atoms): 198 to 490 s each on 16 vCPUs (AMD EPYC, Intel Xeon).", "levels of the glass in the DFT code, once with HSE06 and twice with dielectric-dependent PBE0, 6 runs (119 atoms): 225 to 954 s each on 16 vCPUs (AMD EPYC, Intel Xeon).", "melt and quench of the insulator on the channel with PET-MAD, 10 runs (298 atoms): 746 to 1,863 s each on 16 vCPUs (AMD EPYC, Intel Xeon).", "r²SCAN relaxation of the stack in the DFT code, 10 runs (388 atoms): 363 to 1,277 s each on 16 vCPUs (AMD EPYC, Intel Xeon)."]}